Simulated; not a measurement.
{"step": "CH3CH2CHC* → CH3CHCHC* + H*", "face": "γ-TiAl(110)", "about": "Part of a network of reactions for the thermal atomic layer deposition of TiAl on itself. The slab was cut from the crystal at rev-vdW-DF2's lattice (a = 2.808, c = 4.064 Å), and is 8.4 Å thick, with its lowest 57% of atoms held and Al outermost. Its indices are those of the usual four-atom cell, whose a is √2 times that one. In rev-vdW-DF2 it had the lowest surface energy, by only 1 to 3%, of 8 endings of 5 low-index faces that aren't polar, each in its smallest cell, at chemical potentials midway between those of the film's equilibria with its two neighbouring solids. In rev-vdW-DF2's tests of this slab with Cl, CO and an adatom, a finer k-mesh than the energies' moved an energy of adsorption by up to 0.02 eV (1.3%), a wider cell (where the site was the same) by 0.02 eV (1.4%), and more held layers by 0.09 eV (6.0%), where the percentages are of those energies' mean size. The film is taken to be this form of the crystal, though it may grow in another, or be amorphous. The clean slab has no moment in rev-vdW-DF2, but r²SCAN+rVV10 has a magnetic state that is 5 meV an atom lower, which isn't used.", "method": "Plane-wave PAW DFT in our DFT code. rev-vdW-DF2 made the structures and vibrations, from starts that learned potentials proposed, and r²SCAN+rVV10, optB88-vdW and RPBE are single points on those structures. optB88-vdW is close kin to rev-vdW-DF2, so their agreement shows little, and RPBE has no dispersion, so it binds large fragments too weakly. A star marks what is adsorbed. Each fragment is alone in its cell on a clean face, where a film that grows is crowded and rough. Energies are electronic, with no zero-point energy unless they say so. The slab is Al48Ti36, with its lowest 48 atoms held, in a cell of 1.37 nm² by 25 Å, with a dipole correction. Its k-mesh is 2×2 shifted for structures and 3×3 for energies, which are extrapolated from a Gaussian smearing of 0.2 eV. Each energy had a search for lower electronic states. rev-vdW-DF2's also tested for a magnet, and the other methods have spin only where it found one. Wavenumbers are with the slab held still, so by the reduced mass the stretch of a bond to one of its atoms is too low, by up to about half where that atom is much the lighter. Reactants and products are each at their lowest found, and apart, from runs that aren't among those timed here. Atoms count as bonded within 1.22 times the sum of their covalent radii plus 0.1 Å, and hollows of different stacking aren't told apart.", "search": "The learned potential PET-MAD began 18 scans and 40 guesses with the bonds half made, and refined the lowest, which it also tried at 24 other places. Another learned potential climbed from 32 copies of the lowest tops. DFT tried 4 of the lowest paths, and a lower one may exist. Moves between sites and conformers are taken to be faster than the step. One calculator jumped between all these structures, which is the likely cause of any warning on its trajectory's energy.", "known_errors": ["Against 15 barriers of small molecules on Ru, Rh, Ir and NiAl, derived from measurements (three are those of functionals that match molecular beams, one of them RPBE), the mean absolute error was 0.41 eV (46% of the mean size) in rev-vdW-DF2, 0.50 (55%) in r²SCAN+rVV10, 0.35 (39%) in optB88-vdW and 0.16 (18%) in RPBE. On average rev-vdW-DF2 put the 7 from the gas 0.56 eV (77%) too low, the 5 splittings on the surface 0.29 eV (31%) too low and the 3 recombinations 0.28 eV (22%) too high. In rev-vdW-DF2, 29 differences between them of over 0.2 eV (0.87 on average) were 58% off, and 86% had the right sign. So rev-vdW-DF2 missed our pass mark (0.2 eV and 25%, with differences under 50% off and 85% right in sign). RPBE met it. Trends between faces are barely tested. No measured case had a halogen, a precursor or a large ligand, or was on Mo or a silicide.", "A random 162 steps were searched again on PET-MAD alone, about three times as hard and from another seed. In rev-vdW-DF2 its top was over 0.1 eV lower (about 14% of a typical barrier) in 24, and that much higher in 11. Only 10 of the lower ones were converged saddles that lead to the products, and those were at most 0.5 eV lower.", "As a test of the program alone, VASP made r²SCAN+rVV10 single points on the same structures for 1099 steps of smaller fragments without spin. Its barriers differed from our DFT code's by a mean 0.004 eV (0.6% of their mean size), and by at most 0.03."], "outcome": "The top is a saddle that was converged on DFT's forces, with a negative curvature along its mode. DFT relaxations from its two sides gave the structures before and after it. Those could stop at 0.05 eV/Å, so either may be a shelf and no true minimum.", "top_above_the_reactants_eV": {"rev-vdW-DF2": 1.04, "r²SCAN+rVV10": 1.11, "optB88-vdW": 1.04, "RPBE": 1.1, "range": "0.07 eV, 7% of their mean size (0.07 eV without RPBE)"}, "reaction_energy_eV": {"rev-vdW-DF2": -0.13, "r²SCAN+rVV10": -0.17, "optB88-vdW": -0.12, "RPBE": -0.06, "range": "0.11 eV, 92% of their mean size (0.05 eV without RPBE)", "signs": "agree"}, "rates": {"about": "By transition-state theory, at kT/h over the highest in free energy of the top and the two sides, with no tunnelling, diffusion or count of equivalent paths. Where two fragments meet, a constant is per site, and is to be multiplied by both coverages. The adsorbate's atoms vibrate harmonically on a rigid slab, with imaginary modes and those under 50 cm⁻¹ raised to that, which understates the entropy of what is loosely bound.", "°C": [200, 300, 400], "forward": {"rev-vdW-DF2_zero_point_change_to_the_top_eV": -0.18, "rev-vdW-DF2_prefactor_over_the_top_at_300_°C_per_s": "6.5e+12", "log10_rate_constant_per_s": {"rev-vdW-DF2": [3.6, 5.2, 6.4], "r²SCAN+rVV10": [2.8, 4.6, 5.9], "optB88-vdW": [3.6, 5.3, 6.4], "RPBE": [3.0, 4.7, 6.0], "range": [0.8, 0.7, 0.5], "range_without_RPBE": [0.8, 0.7, 0.5]}}, "backward": {"rev-vdW-DF2_zero_point_change_to_the_top_eV": -0.06, "rev-vdW-DF2_prefactor_over_the_top_at_300_°C_per_s": "5.7e+12", "log10_rate_constant_per_s": {"rev-vdW-DF2": [0.9, 3.0, 4.5], "r²SCAN+rVV10": [-0.3, 2.1, 3.7], "optB88-vdW": [1.0, 3.1, 4.6], "RPBE": [1.1, 3.2, 4.6], "range": [1.4, 1.1, 0.9], "range_without_RPBE": [1.3, 1.0, 0.9]}}}, "in_rev-vdW-DF2": {"apart": {"CH3CH2CHC*": "C to 2 Al and 2 Ti; C to 1 Al", "CH3CHCHC*": "C to 2 Al and 2 Ti; C to 1 Al", "H*": "H to 1 Al and 2 Ti"}, "along_the_path": {"before": {"eV_against_the_top_on_the_structures_mesh": -1.04, "parting_C4–H6_Å": 1.11, "bonded": "C to 2 Al and 2 Ti; C to 1 Al"}, "top": {"eV_against_the_top_on_the_structures_mesh": 0.0, "parting_C4–H6_Å": 1.76, "bonded": "C to 2 Al and 2 Ti; C to 1 Al; H to 1 Al"}, "after": {"eV_against_the_top_on_the_structures_mesh": -0.37, "parting_C4–H6_Å": 3.47, "bonded": "C to 2 Al and 2 Ti; C to 1 Al; H to 1 Al"}}, "at_the_top": {"bonds_to_the_slab_Å": {"C1–Ti(s)": [2.07, 2.22], "C1–Al(s)": [2.08, 2.11], "C2–Al(s)": [2.39], "H6–Al(s)": [1.71]}, "own_bonds_Å": {"C1–C2": 1.46, "C2–C4": 1.4, "C4–C7": 1.5}, "bader_charge_e": -2.32, "bader_charges_e": {"C1": -1.69, "C2": -0.19, "C4": -0.02, "C7": 0.04}, "work_function_eV": {"clean": 4.29, "with_it": 4.04}, "d_band_centre_of_the_bonded_atoms_when_clean_eV": 1.13, "largest_move_of_a_slab_atom_Å": 0.17, "wavenumbers_cm-1": "673i 58 117 146 168 215 261 296 343 533 568 653 736 887 965 975 1089 1105 1184 1245 1279 1357 1415 1431 1476 2925 2951 2984 2999 3020", "structure_Å": "C1 0.00 0.00 0.34; C2 -0.37 0.01 1.75; H3 -0.65 -0.93 2.25; C4 -0.40 1.18 2.52; H5 0.21 2.02 2.19; H6 -1.63 2.15 1.71; C7 -0.81 1.17 3.96; H8 -1.34 2.10 4.23; H9 -1.47 0.32 4.19; H10 0.08 1.10 4.61; Ti(s) 0.03 1.25 -1.31; Ti(s) 0.05 -1.50 -1.30; Al(s) -2.05 -0.16 0.07; Al(s) 2.09 -0.10 0.06; Al(s) -2.05 2.74 0.15"}}, "run_times": ["a search for a fragment's poses with the learned potential PET-MAD (94 atoms): 648 s on 16 vCPUs (AMD EPYC).", "a search for a step's saddles with the learned potential PET-MAD (94 atoms): 917 s on 16 vCPUs (AMD EPYC).", "rev-vdW-DF2 search for a saddle and its ends in our DFT code, with the learned potential PET-MAD choosing the steps, 2 runs (94 atoms): 374 to 1,787 s each on 16 vCPUs (AMD EPYC, Intel Xeon).", "rev-vdW-DF2 relaxation of a slab in our DFT code (84 atoms): 24 s on 16 vCPUs (AMD EPYC).", "rev-vdW-DF2 single point on a slab in our DFT code, with a search for lower electronic states, 3 runs (84 to 94 atoms): 22 to 566 s each on 16 vCPUs (AMD EPYC, Intel Xeon).", "r²SCAN+rVV10 single point on a slab in our DFT code, with a search for lower electronic states, 2 runs (84 to 94 atoms): 85 to 130 s each on 16 vCPUs (AMD EPYC).", "optB88-vdW single point on a slab in our DFT code, with a search for lower electronic states, 2 runs (84 to 94 atoms): 35 to 78 s each on 16 vCPUs (AMD EPYC, Intel Xeon).", "RPBE single point on a slab in our DFT code, with a search for lower electronic states, 2 runs (84 to 94 atoms): 26 to 39 s each on 16 vCPUs (AMD EPYC).", "searches for saddles and their ends with a learned potential, and not DFT (94 atoms): 7 s on one shared H100.", "rev-vdW-DF2 force constants of an adsorbate by finite differences in our DFT code, 2 runs (94 atoms): 441 to 503 s each on 16 vCPUs (AMD EPYC)."]}